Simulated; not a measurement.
{"step": "Ni(CO)4* → Ni(CO)3* + CO*", "covered_by": "CO*, 6 in the cell, or 6.4 a nm²", "face": "NiAl(110)", "about": "Part of a network of reactions for the thermal atomic layer deposition of NiAl on itself. The slab was cut from the crystal at rev-vdW-DF2's lattice (a = 2.881 Å), and is 6.2 Å thick, with its lowest 50% of atoms held and Al and Ni outermost. In rev-vdW-DF2 it had the lowest surface energy of 8 endings of 5 low-index faces that aren't polar, each in its smallest cell, at chemical potentials midway between those of the film's equilibria with its two neighbouring solids. In rev-vdW-DF2's tests of this slab with Cl, CO and an adatom, a finer k-mesh than the energies' moved an energy of adsorption by up to 0.02 eV (1.2%), a wider cell (where the site was the same) by 0.01 eV (1.1%), and more held layers by 0.04 eV (2.9%), where the percentages are of those energies' mean size.", "method": "Plane-wave PAW DFT in our DFT code. rev-vdW-DF2 made the structures and vibrations, from starts that learned potentials proposed, and r²SCAN+rVV10, optB88-vdW and RPBE are single points on those structures. optB88-vdW is close kin to rev-vdW-DF2, so their agreement shows little. RPBE has no dispersion, so it binds large fragments too weakly, to the slab and to each other. A star marks what is adsorbed. Energies are electronic, with no zero-point energy unless they say so. PET-MAD ran with D3 dispersion. The slab is Al32Ni32, with its lowest 32 atoms held, in a cell of 0.94 nm² by 25 Å, with a dipole correction. Its k-mesh is 2×2 shifted for structures and 3×3 for energies, which are extrapolated from a Gaussian smearing of 0.2 eV. Each energy had a search for lower electronic states. rev-vdW-DF2's also tested for a magnet, and the other methods have spin only where it found one. In a bond or a structure the slab's atoms are marked (s) and the layer's (l), and z is from the slab's highest atom under the layer alone. Atoms count as bonded within 1.22 times the sum of their covalent radii plus 0.1 Å, and hollows of different stacking aren't told apart. Wavenumbers are with the slab held still, so by the reduced mass the stretch of a bond to one of its atoms is too low, by up to about half where that atom is much the lighter. The layer is held still too, so the stretch of a heavy atom's bond to one of its light atoms can be several times too low. The layer's copies are spectators, and whatever the equation names is added to them. Every structure has that same count, which stay whole on the slab but are arranged anew, and its energy is taken against the layer alone, as its own search arranged it, which needn't be the lowest way. What is added can squeeze the spectators into the rest of a small cell, which can cost more than on a wide face at this coverage. Only a metal atom that is added, bare or in a complex, may bond to spectators, and not if one of its ligands is their like. Any other bond to one counts as another species, and so as another step. Whether such a layer would form, or last at a process's temperature, isn't tested here. Each reactant and product is at its lowest found, in a cell of its own with the whole layer. But Ni(CO)4* was sought by landing the free molecule, so a lower form may lie behind a barrier. A path may pass through such a form, and the values still count from the given one.", "the_layer_alone_in_rev-vdW-DF2": {"copies_by_their_bonds": {"C to 1 Ni": 6}}, "search": "The learned potential PET-MAD began 36 scans and 80 guesses with the bonds half made, tried tops in 112 further arrangements of the spectators, and refined the lowest. DFT tried 2 of its lowest paths, and a lower one may exist. Moves between sites, of the spectators too, are taken to be faster than the step.", "known_errors": ["Against 15 barriers of small molecules on Ru, Rh, Ir and NiAl, derived from measurements (three are those of functionals that match molecular beams, one of them RPBE), the mean absolute error was 0.41 eV (46% of the mean size) in rev-vdW-DF2, 0.50 (55%) in r²SCAN+rVV10, 0.35 (39%) in optB88-vdW and 0.16 (18%) in RPBE. On average rev-vdW-DF2 put the 7 from the gas 0.56 eV (77%) too low, the 5 splittings on the surface 0.29 eV (31%) too low and the 3 recombinations 0.28 eV (22%) too high. In rev-vdW-DF2, 29 differences between them of over 0.2 eV (0.87 on average) were 58% off, and 86% had the right sign. So rev-vdW-DF2 missed our pass mark (0.2 eV and 25%, with differences under 50% off and 85% right in sign). RPBE met it. Trends between faces are barely tested. No measured case had a halogen, a precursor or a large ligand, or was on Mo or a silicide.", "In all 26 whole reactions that were checked against tabulated enthalpies (of metal halides, carbonyls and RuO₄), all four methods put the way from the gaseous precursor to the film too far uphill, by a mean 1.6 to 1.9 eV a molecule (47% to 57% of the mean size). Their spread doesn't show this error, and how it's shared among the steps is unknown.", "That check is of clean faces. Among spectators only two values were checked, water's binding among O on Ru and CO's barrier to burning among O on Rh (with 0.44 of a layer, against the measured 0.5), and the mean absolute error was 0.18 eV (20% of the mean size) in rev-vdW-DF2, 0.33 (37%) in r²SCAN+rVV10, 0.18 (21%) in optB88-vdW and 0.27 (30%) in RPBE. These are too few for a pass.", "A lower arrangement may exist. A fragment that is no step's reactant has seldom had such a start.", "Of 161 random states and tops on covered faces, a search twice as long from another seed found one lower by over 0.1 eV for 29 (18%), by 1.12 eV at most, and only a higher one for 25. It found one for 1 of the 2 that had none.", "In 14 random cases with no spin in the narrower cells, VASP's r²SCAN+rVV10 gave the saddles' heights over their two ends within 0.008 eV of this program's on average (1.0% of their mean size), and 0.04 eV at worst."], "outcome": "The top is a saddle that was converged on DFT's forces, with a negative curvature along its mode. DFT relaxations from its two sides gave the structures before and after it. Those could stop at 0.05 eV/Å, so either may be a shelf and no true minimum.", "top_above_the_reactants_eV": {"covered": {"rev-vdW-DF2": 0.38, "r²SCAN+rVV10": 0.19, "optB88-vdW": 0.47, "RPBE": 1.8, "range": "1.61 eV, 227% of their mean size (0.28 eV without RPBE)"}, "clean": {"rev-vdW-DF2": 0.0, "r²SCAN+rVV10": 0.0, "optB88-vdW": 0.0, "RPBE": 0.0}}, "top_above_the_free_molecule_eV": {"covered": {"rev-vdW-DF2": 0.05, "r²SCAN+rVV10": -0.23, "optB88-vdW": -0.03, "RPBE": 2.09, "range": "2.32 eV, 387% of their mean size (0.28 eV without RPBE)", "signs": "differ"}, "clean": {"rev-vdW-DF2": -1.73, "r²SCAN+rVV10": -2.12, "optB88-vdW": -1.66, "RPBE": -0.39}}, "rise_of_the_top_from_the_clean_face_eV": {"rev-vdW-DF2": 1.77, "r²SCAN+rVV10": 1.89, "optB88-vdW": 1.63, "RPBE": 2.49, "range": "0.86 eV, 44% of their mean size (0.26 eV without RPBE)", "signs": "agree"}, "rates": {"about": "By transition-state theory, at kT/h over the highest in free energy of the top and the two sides, with no tunnelling, diffusion or count of equivalent paths. Where two fragments meet, a constant is per site, and is to be multiplied by both coverages. The adsorbate's atoms vibrate harmonically on a rigid slab, with imaginary modes and those under 50 cm⁻¹ raised to that, which understates the entropy of what is loosely bound. They leave out the layer's own vibrations and the entropy of its arrangements. The products apart have no energy here, so no rise to them is counted.", "°C": [200, 300, 400], "forward": {"rev-vdW-DF2_zero_point_change_to_the_top_eV": -0.04, "rev-vdW-DF2_prefactor_over_the_top_at_300_°C_per_s": "3.5e+10", "log10_rate_constant_per_s": {"rev-vdW-DF2": [6.9, 7.6, 8.0], "r²SCAN+rVV10": [9.0, 9.2, 9.4], "optB88-vdW": [5.9, 6.7, 7.3], "RPBE": [-8.2, -4.9, -2.6], "range": [17.2, 14.1, 12.0], "range_without_RPBE": [3.1, 2.5, 2.1]}}, "from_the_gas": {"about": "Of an ideal gas that is trapped at every collision, and then either leaves or takes this step, on 15 sites a nm². It assumes a free way to where the path begins, which may be a ready hole in the layer, so the real chance may be orders of magnitude lower.", "collisions_per_site_and_s_at_10_Pa": [6200.0, 5600.0, 5200.0], "log10_chance_per_collision_if_the_way_in_is_free": {"rev-vdW-DF2": [-6.3, -6.1, -5.9], "r²SCAN+rVV10": [-3.3, -3.6, -3.8], "optB88-vdW": [-5.4, -5.4, -5.3], "RPBE": [-28.0, -24.0, -21.2], "range": [24.7, 20.4, 17.4], "range_without_RPBE": [3.0, 2.5, 2.1]}}}, "in_rev-vdW-DF2": {"apart": {"Ni(CO)4*": "it lies clear of the slab"}, "along_the_path": {"before": {"eV_against_the_top_on_the_structures_mesh": -0.07, "parting_Ni1–C2_Å": 1.83, "bonded": "Ni to 1 Al and 1 Ni; C to 1 Ni"}, "top": {"eV_against_the_top_on_the_structures_mesh": 0.0, "parting_Ni1–C2_Å": 2.13, "bonded": "Ni to 2 Al and 1 Ni; C to 1 Al; C to 1 Ni"}, "after": {"eV_against_the_top_on_the_structures_mesh": -1.4, "parting_Ni1–C2_Å": 3.98, "bonded": "Ni to 2 Al and 1 Ni; C to 1 Ni (×2)"}}, "at_the_top": {"bonds_to_the_slab_Å": {"Ni1–Ni(s)": [2.58], "Ni1–Al(s)": [2.69, 2.73], "C2–Al(s)": [2.1], "C8–Ni(s)": [1.83]}, "own_bonds_Å": {"Ni1–C2": 2.13, "C2–O3": 1.17, "Ni1–C4": 1.81, "C4–O5": 1.14, "Ni1–C6": 1.81, "C6–O7": 1.15, "Ni1–C8": 2.08, "C8–O9": 1.18}, "bader_charge_e": -0.88, "bader_charges_e": {"Ni1": 0.33, "C2": 0.54, "O3": -1.07, "C4": 1.04, "O5": -1.07, "C6": 0.83, "O7": -1.08, "C8": 0.71, "O9": -1.1}, "work_function_eV": {"the_layer_alone": 5.42, "with_it": 5.41}, "wavenumbers_cm-1": "82i 55 66 91 95 102 105 114 124 142 208 244 269 279 315 325 367 389 411 425 441 463 501 1812 1833 1977 2080", "to_the_nearest_spectators_Å": ["C2–C(l) 2.81", "O7–O(l) 2.81", "C8–C(l) 2.95"], "structure_Å": "Ni1 0.00 0.00 2.20; C2 1.97 0.78 1.93; O3 2.73 0.98 2.80; C4 0.08 0.73 3.85; O5 0.10 1.09 4.94; C6 -0.43 -1.68 2.73; O7 -0.83 -2.50 3.43; C8 -1.71 1.11 1.80; O9 -2.39 1.55 2.65; Al(s) 1.28 0.72 -0.05; Al(s) -0.34 -1.61 0.02; Ni(s) -1.25 0.76 0.07; C(l) 2.65 -1.93 1.63; O(l) 0.92 -4.59 2.80; C(l) -3.29 -1.38 1.67"}}, "notes": ["Ni(CO)4* is bound differently on the clean face (Ni to 2 Al and 2 Ni; C to 1 Ni (×2)), so the two faces' values are of unlike states.", "The clean face's top is no saddle.", "In RPBE the reactant lies above the free molecule at this structure, so barriers and rates from that state mean little there."], "doubts": ["The barrier to getting through the layer from the gas has no estimate here, and may be what limits this step.", "Some of these results are doubtful; see the notes after them."], "notes_on_the_results": {"doubts": ["In rev-vdW-DF2 1 of 6 starts of Ni(CO)4* didn't stay as they were. The lowest of those became Ni(CO)3* + CO*, 0.15 eV below the given state, which may be short-lived."]}, "run_times": ["a search for a fragment's layers with the learned potential PET-MAD (104 atoms): 2,151 s on 16 vCPUs (AMD EPYC).", "anneals by molecular dynamics, and relaxations with a learned potential, and not DFT (76 atoms): 77 s on one shared H100.", "relaxations with a learned potential, and not DFT (76 atoms): 1 s on one shared H100.", "rev-vdW-DF2 relaxation of a slab in our DFT code, 5 runs (76 atoms): 39 to 113 s each on 16 vCPUs (AMD EPYC).", "rev-vdW-DF2 single point on a slab in our DFT code, with a search for lower electronic states, 4 runs (76 to 85 atoms): 38 to 415 s each on 16 vCPUs (AMD EPYC, Intel Xeon).", "a search for a fragment's poses with the learned potential PET-MAD (73 atoms): 738 s on 16 vCPUs (AMD EPYC).", "a search for a step's saddles with the learned potential PET-MAD, 2 runs (73 to 85 atoms): 2,562 to 3,671 s each on 16 vCPUs (AMD EPYC, Intel Xeon).", "a search for a fragment's poses among spectators with the learned potential PET-MAD (85 atoms): 398 s on 16 vCPUs (AMD EPYC).", "rev-vdW-DF2 search for a saddle and its ends in our DFT code, with the learned potential PET-MAD choosing the steps (85 atoms): 1,395 s on 16 vCPUs (Intel Xeon).", "r²SCAN+rVV10 single point on a slab in our DFT code, with a search for lower electronic states, 2 runs (76 to 85 atoms): 97 to 118 s each on 16 vCPUs (AMD EPYC).", "optB88-vdW single point on a slab in our DFT code, with a search for lower electronic states, 2 runs (76 to 85 atoms): 68 to 87 s each on 16 vCPUs (Intel Xeon).", "RPBE single point on a slab in our DFT code, with a search for lower electronic states, 2 runs (76 to 85 atoms): 27 to 38 s each on 16 vCPUs (AMD EPYC, Intel Xeon).", "rev-vdW-DF2 force constants of an adsorbate by finite differences in our DFT code, 2 runs (85 atoms): 461 to 620 s each on 16 vCPUs (AMD EPYC, Intel Xeon)."]}